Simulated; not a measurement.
{"formula": "Cu2RhTe4", "space_group": "Imma", "property": "relaxed structure and formation energy", "method": {"name": "r²SCAN", "program": "dft", "known_error": "On compounds other than oxides and halides in our tests, it missed measured formation enthalpies by 0.06 eV per atom and volumes by 1.6% on average. Its competing phases and elements may have used any of our builds. Put on one zero, their energies agreed within 0.13 meV per atom in nine of ten, but about one magnetic run in fifty ended in another state."}, "notes": ["A learned potential took the relaxation's first steps, and DFT finished it. No distortion of lower symmetry was looked for, except any that an order of spins or orbitals brings, so the crystal may be unstable against one.", "The values with spin–orbit coupling rest on a further run, with no atom moved. All the others leave it out.", "The hull is built from a list of measured and predicted phases of these elements, in the same method. Most of those were relaxed by a learned potential and then loosely by DFT, which in a few left the potential's cell as it was.", "In our tests the cohesive energies of 22 transition metals missed by 0.4 eV per atom on average, and a compound carries its elements' errors in proportion.", "The states at the Fermi level are averaged over about 0.1 eV.", "A label such as Cu1 counts that element's sites, in the structure's order.", "The formation energy is relative to fcc Cu, fcc Rh and trigonal Te.", "Our list of phases has no other structure of this formula, so none was compared."], "values": {"formation_energy_eV_per_atom": -0.193, "energy_above_hull_meV_per_atom": 60, "cohesive_energy_eV_per_atom": 3.38, "band_gap_eV": 0.0, "states_at_fermi_level_per_eV_per_atom": 0.58, "unenhanced_sommerfeld_coefficient_mJ_per_K2_per_mol_of_atoms": 1.38, "density_g_per_cm3": 7.33, "volume_Å3_per_atom": 23.96, "magnetic_order": "none", "formation_energy_with_spin_orbit_eV_per_atom": -0.193, "band_gap_with_spin_orbit_eV": 0.0, "states_at_fermi_level_with_spin_orbit_per_eV_per_atom": 0.57, "dimensions_of_bonding": 3, "is_polar": false, "nearest_neighbours_Å": {"Cu–Te": 2.54, "Rh–Te": 2.64}, "neighbours": {"Cu1": "6 Te (4 at 2.67 and 2 at 2.71 Å) [CuTe₆ octahedron, angles 85 to 95°]", "Cu2": "4 Te (2 at 2.54 and 2 at 2.57 Å) [CuTe₄ tetrahedron]", "Rh": "6 Te (2 at 2.64 and 4 at 2.65 Å) [RhTe₆ octahedron, angles 84 to 96°]", "Te1": "3 Cu (1 at 2.54 and 2 at 2.67 Å) and 1 Rh at 2.64 Å", "Te2": "2 Cu at 2.57 and 2.71 Å and 2 Rh at 2.65 Å"}, "shortest_distances_of_other_pairs_Å": {"Cu–Cu": 3.83, "Cu–Rh": 3.91, "Rh–Rh": 3.93}, "lowest_mixture_of_other_formulas": [{"formula": "CuTe", "space_group": "C2/m", "share_of_atoms": 0.571, "formation_energy_eV_per_atom": -0.091, "structure_is_from": "our own calculations"}, {"formula": "RhTe2", "space_group": "C2/m", "share_of_atoms": 0.429, "formation_energy_eV_per_atom": -0.469, "structure_is_by_analogy": true}], "energy_above_that_mixture_meV_per_atom": 60}, "structure": {"cell": {"a": 7.66, "b": 7.862, "c": 11.138}, "sites": [["Cu", "4c", 0.25, 0.25, 0.25], ["Cu", "4e", 0, 0.25, 0.6321], ["Rh", "4a", 0, 0, 0], ["Te", "8h", 0, 0.0142, 0.237], ["Te", "8i", 0.232, 0.25, 0.0073]], "relaxed_in": "r²SCAN", "before_relaxation": {"source": "a calculated one from the Alexandria database", "space_group": "Imma", "cell": {"a": 7.631, "b": 7.982, "c": 11.245}, "sites": [["Cu", "4c", 0.25, 0.25, 0.25], ["Cu", "4e", 0, 0.25, 0.6333], ["Rh", "4a", 0, 0, 0], ["Te", "8h", 0, 0.0131, 0.2356], ["Te", "8i", 0.2316, 0.25, 0.0095]]}}, "notes_on_the_results": {"notes": ["Through its 6 Te, Cu1 shares edges with 2 Cu and 4 Rh, and corners with 6 Cu (Cu–Te–Cu 122 to 124°). Through its 4 Te, Cu2 shares corners with 6 Cu (Cu–Te–Cu 122 to 124°) and 6 Rh. Through its 6 Te, Rh shares edges with 4 Cu and 2 Rh, and corners with 6 Cu.", "The CuTe in the mixture lies 12 meV per atom below a measured form, which is in space group Pmmn (COD 1526237).", "The RhTe₂ in the mixture lies 37 meV per atom below a measured form, which is in space group Pa-3 (COD 4124648).", "No lower state came from starting with parallel spins. The first, coarse run had moments, which died in the relaxation."]}, "run_times": {"relaxation_and_ground_state": ["The learned potential PET-MAD, first guess at the structure, which DFT may not use (14 atoms): 11 s on 4 vCPUs (Intel Xeon).", "r²SCAN single point, 2 runs (14 atoms): 18 s (3×3×3 k-mesh, spin-polarised) and 25 s (5×5×5 k-mesh, light settings) on 4 vCPUs.", "r²SCAN single point, 3 runs (14 atoms): from 14 s (5×5×5 k-mesh, spin-polarised, light settings) to 27 s (300 k-points) on 16 vCPUs (Intel Xeon), summing to 56 s.", "r²SCAN relaxation, 3 runs (14 atoms): from 37 s (300 k-points, 4 steps) to 49 s (5×5×5 k-mesh, spin-polarised, 5 steps) on 16 vCPUs (Intel Xeon), summing to 2.1 min.", "r²SCAN single point with band energies (14 atoms, 5×5×5 k-mesh, bands at 102 k-points): 46 s on 16 vCPUs (Intel Xeon).", "r²SCAN single point with density of states (14 atoms, 4×4×4 k-mesh, 8×8×8 k-mesh for the density of states): 18 s on 16 vCPUs (Intel Xeon).", "r²SCAN+SOC single point with density of states (14 atoms, 4×4×4 k-mesh, 8×8×8 k-mesh for the density of states): 91 s on 16 vCPUs (Intel Xeon).", "Together these used 94 vCPU-minutes."]}}